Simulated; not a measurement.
{"formula": "Na2Mn2(C2O4)(SO3)2·2H2O", "space_group": "C2/c", "property": "relaxed structure and formation energy", "method": {"name": "r²SCAN+U+rVV10 (U = 1.7 eV on Mn)", "program": "dft", "known_error": "On molecular and organic crystals with hydrogen in our tests, none with a Hubbard U, it put 14 formation energies 0.1 eV per atom below their measured enthalpies, and made volumes 5% too small, on average. Its competing phases and elements may have used any of our builds. Put on one zero, their energies agreed within 0.13 meV per atom in nine of ten, but about one magnetic run in fifty ended in another state."}, "notes": ["The hull is built from a list of measured and predicted phases of these elements, in the same method. Most of those were relaxed by a learned potential and then loosely by DFT, which in a few left the potential's cell as it was.", "The energies of the metals with a U, and of O₂, F₂ and Cl₂, each have a shift that is fitted to measured formation enthalpies.", "A label such as H1 counts that element's sites, in the structure's order.", "Our list of phases has no other structure of this formula, so none was compared.", "Its gap is called direct or indirect in the zone of the magnetic cell, which is twice as large as the crystal's primitive cell and folds its bands.", "In our tests on oxides of divalent Mn or Ni, the gap in r²SCAN with a U was mostly too narrow, by up to 1.8 eV.", "r²SCAN+U+rVV10 can choose the wrong magnetic order, or give one to a crystal that really has none."], "structure": {"cell": {"a": 17.078, "b": 6.262, "c": 11.387, "beta": 114.94}, "sites": [["Na", "8f", 0.0882, 0.178, 0.0984], ["Mn", "8f", 0.1852, 0.3951, 0.8632], ["H", "8f", 0.0758, 0.2384, 0.528], ["H", "8f", 0.0943, 0.163, 0.4132], ["C", "8f", 0.0007, 0.3653, 0.8186], ["S", "8f", 0.2417, 0.1295, 0.3588], ["O", "8f", 0.0574, 0.1339, 0.4579], ["O", "8f", 0.0714, 0.3622, 0.676], ["O", "8f", 0.0732, 0.3647, 0.9131], ["O", "8f", 0.159, 0.2588, 0.3328], ["O", "8f", 0.227, 0.9482, 0.7237], ["O", "8f", 0.2309, 0.074, 0.9286]], "relaxed_in": "r²SCAN+U+rVV10 (U = 1.7 eV on Mn)", "before_relaxation": {"source": "a measured one from the Crystallography Open Database", "space_group": "C2/c", "cell": {"a": 17.146, "b": 6.309, "c": 11.505, "beta": 115.42}, "sites": [["Na", "8f", 0.0876, 0.189, 0.0984], ["Mn", "8f", 0.1862, 0.3965, 0.8634], ["H", "8f", 0.079, 0.216, 0.515], ["H", "8f", 0.086, 0.152, 0.416], ["C", "8f", 0.0011, 0.3673, 0.8178], ["S", "8f", 0.2433, 0.1256, 0.3587], ["O", "8f", 0.0577, 0.1319, 0.4574], ["O", "8f", 0.0705, 0.3678, 0.6768], ["O", "8f", 0.0739, 0.3649, 0.9115], ["O", "8f", 0.1632, 0.258, 0.3365], ["O", "8f", 0.2266, 0.9481, 0.724], ["O", "8f", 0.2321, 0.0759, 0.9267]]}}, "values": {"formation_energy_eV_per_atom": -1.539, "energy_above_hull_meV_per_atom": 94, "band_gap_eV": 2.53, "gap_is_direct": false, "least_direct_gap_eV": 2.55, "density_g_per_cm3": 2.65, "volume_Å3_per_atom": 11.5, "magnetic_order": "antiferromagnetic", "kind_of_order_is_decided_in_this_method": true, "net_moment_μB_per_formula_unit": 0.0, "dimensions_of_bonding": 3, "is_polar": false, "nearest_neighbours_Å": {"H–O": 0.98, "C–O": 1.25, "S–O": 1.53, "Mn–O": 2.14, "Na–O": 2.31}, "neighbours": {"Na": "6 O (5 at 2.31 to 2.47 and 1 at 3.06 Å) [1 more O at 3.37 Å]", "Mn": "6 O at 2.14 to 2.22 Å [MnO₆ octahedron, angles 75 to 107°]", "H1 and H2": "1 O at 0.98 Å, facing 1 O at 1.81 to 1.89 Å (O–H···O 152 to 171°)", "C": "2 O at 1.25 and 1.26 Å (126° apart) and 1 C at 1.55 Å", "S": "3 O (1 at 1.53, 1 at 1.54 and 1 at 1.55 Å)", "O1": "2 H at 0.98 Å (104° apart) and 2 Na at 2.31 and 2.44 Å (Na–O–Na 101°)", "O2": "1 C at 1.26 Å, 1 Mn at 2.21 Å (C–O–Mn 116°) and 1 Na at 3.06 Å", "O3": "1 C at 1.25 Å, 1 Mn at 2.22 Å and 1 Na at 2.33 Å", "O4 and O5": "1 S at 1.53 to 1.54 Å, 1 Mn at 2.14 to 2.21 Å and 1 Na at 2.33 to 2.47 Å", "O6": "1 S at 1.55 Å and 2 Mn at 2.17 and 2.20 Å"}, "shortest_distances_of_other_pairs_Å": {"Na–S": 3.03, "Na–C": 3.12, "Mn–Mn": 3.48, "Na–Na": 3.66, "Na–Mn": 3.73}, "lowest_mixture_of_other_formulas": [{"formula": "MnCO3", "space_group": "R-3c", "share_of_atoms": 0.417, "formation_energy_eV_per_atom": -1.842, "structure_is_from": "the Materials Project"}, {"formula": "Na2SO4", "space_group": "Fddd", "share_of_atoms": 0.292, "formation_energy_eV_per_atom": -2.039, "structure_is_from": "the Materials Project"}, {"formula": "H2O", "space_group": "R-3", "share_of_atoms": 0.25, "formation_energy_eV_per_atom": -1.085, "structure_is_from": "the Materials Project"}, {"formula": "S", "share_of_atoms": 0.042}], "energy_above_that_mixture_meV_per_atom": 94}, "measured": ["Measured at an unlisted temperature: a = 17.146 Å, b = 6.309 Å, c = 11.505 Å and β = 115.42° (Tiwari and Behera, Dalton Transactions, 2017; COD 7042614). The relaxed volume is 1.8% smaller. In the measured cell, the relaxed fractional coordinates put every atom but H within 0.07 Å of its measured place, and every H within 0.23 Å. A measured place of H is often rough, above all where it was found with X-rays, which hardly see H and put it too near the atom that it is bonded to.", "Measured: volume 11.71 Å³/atom (296 K, diffraction)."], "notes_on_the_results": {"notes": ["DFT reaches this structure both by itself and after a learned potential has taken the relaxation's first steps. No distortion of lower symmetry was looked for, except any that an order of spins or orbitals brings, so the crystal may be unstable against one.", "Through its 6 O, Na shares edges with 1 Na, 1 Mn and 1 S, and corners with 2 Mn. Through its 6 O, Mn shares edges with 1 Na and 1 Mn, and corners with 2 Na and 4 S. Through its 3 O, S shares an edge with 1 Na, and corners with 4 Mn. That count leaves out C.", "The formation energy is relative to bcc Na, Mn's fitted energy, H₂ molecules, graphite, orthorhombic S₈ and O₂'s fitted energy.", "The relaxed crystal is itself among the listed phases, and the Materials Project or the COD lists a sample in its space group.", "Occupations of the d shells' natural orbitals, out of 1 for each spin, with U = 1.7 eV on Mn: Mn, majority 1.00 × 3, 0.99 × 2 and minority 0.08 × 2, 0.03, 0.02 × 2."]}, "run_times": {"relaxation_and_ground_state": ["The learned potential PET-OMat, first guess at the structure, which DFT may not use (48 atoms): 16 s on 4 vCPUs (AMD EPYC).", "r²SCAN+U+rVV10 single point, 20 runs (spin-polarised): from 10 s (96 atoms, 12 k-points, light settings) to 74 s (48 atoms, 72 k-points) on 16 vCPUs (AMD EPYC), summing to 8.1 min.", "r²SCAN+U+rVV10 relaxation, 2 runs (48 atoms, spin-polarised, 9 steps): 29 s (15 k-points) and 44 s (20 k-points) on 16 vCPUs (AMD EPYC).", "r²SCAN+U+rVV10 single point with band energies, 2 runs (96 atoms, 36 k-points, spin-polarised): 3.7 min (bands at 76 k-points) and 3.9 min (bands at 78 k-points) on 16 vCPUs (AMD EPYC).", "Together these used 4.5 vCPU-hours."]}}